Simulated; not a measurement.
{"material": "amorphous Nb₄₇Ti₃₄Te₁₉ oxide", "family": "optical oxide films and glasses", "design": {"base": "Nb", "second": "Ti", "second_percent": 34, "third": "Te", "third_percent": 19, "fourth": null, "fourth_percent": 0}, "nominal_atomic_percent": {"Nb": 14.53, "O": 69.09, "Te": 5.87, "Ti": 10.51}, "method": "The learned potential PET-MAD-S 1.6 cooled 6 melts of about 99 atoms (starting temperature 3300 to 3800 K) at 73 to 83 K/ps, with its pressure corrected to DFT's, to 45% of their starting temperature, and then to 300 K in a few ps. r²SCAN+rVV10 then relaxed each glass's atoms and volume at 0 K. Springs kept the hot anions from pairing. So fast a quench leaves more disorder than a real glass has, and the composition may really crystallise or unmix. VASP then calculated the cells in r²SCAN+rVV10 at one k-point, without spin. A cell counts as relaxed if no force is over 0.15 eV/Å. A learned potential proposes how the ions follow a strain or a field, and directions in which it slides are pinned. That can leave one cell's modulus a fifth too high. The moduli are Voigt's averages, an upper bound. Neighbours are counted within 1.32 times the cation's usual distance to its three nearest anions, and their means are over the cations. The mean bond length averages each kind of bond's median. The formation energy is from the elements' crystals and molecules, whose runs had their own cutoff and k-meshes, with no correction. The electrons' responses are plain r²SCAN's. The spectrum is of independent electrons on a finer mesh, with the empty bands raised by HSE06's shift. Tauc's line is fitted where α is 30,000 to 200,000 per cm, and no gap is given where it ends well below the cells' lowest transitions. The index is at 633 nm, from ε∞ in a finite field, with that spectrum's dispersion.", "check_against_measurements": {"summary": "Against measurements on dense films and bulk glasses of oxides and oxynitrides, this method's mean error, and its root-mean-square error in a change, were: density 1% low and 5% (45 cases); Young's modulus 18% low and 21% (29 cases); index 1% high and 3% (34 cases); dielectric constant κ 3% low and 37% (76 cases); Tauc gap 13% low and 23% (31 cases, and 1 with no value). Over amorphous materials of all sorts, they were 1% high and 2% for 50 bond lengths, and 1% high and 13% for 53 coordination numbers. No formation energy or thermal conductivity was compared.", "properties": {"density": {"bar": "met", "least_change_taken_as_resolved": "12%"}, "Young's modulus": {"bar": "missed, with an error in a change of 21% (23% among films), against a bar of 11% and 64% for predicting no change", "least_change_taken_as_resolved": "26%"}, "refractive index": {"bar": "missed, with an error in a change of 4.1% among films, against a bar of 3.5% and 19% for predicting no change", "least_change_taken_as_resolved": "7%"}, "dielectric constant κ": {"bar": "missed, with an error in a change of 37% (45% among films), against a bar of 15% and 90% for predicting no change", "least_change_taken_as_resolved": "57%"}, "Tauc gap": {"bar": "missed, with an error in a change of 23%, against a bar of 9% and 39% for predicting no change", "least_change_taken_as_resolved": "26%"}, "mean bond length": {"bar": "missed, with an error in a change of 2.7% among films, against a bar of 2% and 22% for predicting no change", "least_change_taken_as_resolved": "4%"}, "mean coordination number": {"bar": "missed, with an error in a change of 13% (15% among films), against a bar of 10% and 69% for predicting no change", "least_change_taken_as_resolved": "17%"}}}, "density_g_per_cm3": {"mean": 4.504, "standard_error": 0.093, "cells": 6}, "youngs_modulus_gpa": {"mean": 82.0, "standard_error": 3.935, "cells": 6}, "refractive_index": {"mean": 2.25, "standard_error": 0.04, "cells": 4}, "static_dielectric_constant": {"mean": 25.261, "standard_error": 2.078, "cells": 4}, "tauc_gap_ev": {"mean": 3.941, "standard_error": 0.037, "cells": 4}, "mean_coordination": {"mean": 5.355, "standard_error": 0.026, "cells": 6}, "mean_bond_length_angstrom": {"mean": 1.958, "standard_error": 0.004, "cells": 6}, "formation_energy_ev_per_atom": {"mean": -2.674, "standard_error": 0.009, "cells": 6}, "reuss_lower_bound_on_youngs_modulus_gpa": 75.132, "neighbours": {"Nb": {"O": {"number": 5.744, "median_distance_angstrom": 1.982}}, "O": {"Nb": {"number": 1.208, "median_distance_angstrom": 1.982}, "Te": {"number": 0.335, "median_distance_angstrom": 1.935}, "Ti": {"number": 0.853, "median_distance_angstrom": 1.933}}, "Te": {"O": {"number": 3.914, "median_distance_angstrom": 1.935}}, "Ti": {"O": {"number": 5.629, "median_distance_angstrom": 1.933}}}, "spectrum": {"note": "Near and below the gap it includes the defect states that so fast a quench leaves.", "photon_energy_ev": [2.9, 3.4, 3.9, 4.4, 4.9, 5.4, 5.9, 6.4, 6.9], "epsilon_2": [0.0, 0.0, 0.03, 0.842, 3.106, 5.431, 6.161, 6.156, 5.813]}, "notes_on_the_results": {"remarks": ["HSE06's highest filled and lowest empty levels at Γ, which may be a defect's, lie 3.86, 3.60, 4.14, 4.10 eV apart in the cells. It puts the six levels on each side of the gap 1.06 eV further apart, on average, than r²SCAN does.", "Tauc's line is fitted to the cells' mean r²SCAN spectrum of independent electrons, raised by that much, where α is 30,000 to 200,000 cm⁻¹. α first reaches 10,000 cm⁻¹ at 4.10 eV and 100,000 cm⁻¹ at 4.55 eV.", "The cells' own indices are 2.322, 2.278, 2.262, 2.134, and those cells' mean density is 4.461 g/cm³."]}, "run_times": ["melt and quench on the learned potential PET-MAD-S 1.6 (with VASP's single points, to correct its pressure), 6 runs (97 to 104 atoms): 7,388 to 17,215 s each on 4 vCPUs (AMD EPYC).", "r²SCAN+rVV10 relaxation in VASP, 6 runs (97 to 104 atoms): 583 to 4,071 s each on 16 vCPUs (AMD EPYC, Intel Xeon).", "r²SCAN response to a field in VASP, 4 runs (97 to 104 atoms): 2,131 to 4,624 s each on 16 vCPUs (AMD EPYC).", "r²SCAN+rVV10 force constants in VASP, 4 runs (97 to 104 atoms): 590 to 1,113 s each on 16 vCPUs (AMD EPYC, Intel Xeon).", "r²SCAN+rVV10 elastic constants in VASP, 6 runs (97 to 104 atoms): 999 to 2,283 s each on 16 vCPUs (AMD EPYC, Intel Xeon).", "HSE06 levels in VASP, 4 runs (97 to 104 atoms): 228 to 424 s each on 16 vCPUs (AMD EPYC, Intel Xeon).", "r²SCAN optical spectrum in VASP, 4 runs (97 to 104 atoms): 724 to 1,041 s each on 16 vCPUs (AMD EPYC, Intel Xeon).", "r²SCAN response to a field in VASP (again, by damped steps, as the Born charges had missed their sum rule) (100 atoms): 7,016 s on 16 vCPUs (AMD EPYC)."]}